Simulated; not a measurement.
{"step": "H in the O vacancy → the vacancy + H on a nearby anion, in a cell of charge +1", "site": "a vacancy of O", "place": "0.7 Å into the amorphous InGaZnO₄ from interface 2, amorphous InGaZnO₄ over amorphous SiO₂", "stack": "amorphous SiO₂ on amorphous InGaZnO₄", "series": ["the reactions of one O vacancy (at O222, a vacancy of O) in a stack of amorphous SiO₂ on amorphous InGaZnO₄, by the reagent", "the step H in the O vacancy → the vacancy + H on a nearby anion, in a cell of charge +1, at the O vacancy of amorphous SiO₂ in a stack of amorphous SiO₂ on amorphous InGaZnO₄, by its depth at interface 2, amorphous InGaZnO₄ over amorphous SiO₂"], "model": "The clean cell has 245 atoms and is 11.0 × 11.0 Å in the plane. It repeats 14 Å of amorphous InGaZnO₄ and 12 Å of amorphous SiO₂, with no vacuum. The periodic stack has 14 Å of amorphous InGaZnO₄ and 12 Å of amorphous SiO₂, with two abrupt interfaces and no hydrogen. Both glasses were melted and quenched together, with walls to keep their cations from mixing, on the learned potential NEP89, and then annealed on the learned potential PET-MAD, while a restraint kept the layers from polarising along the normal. This one was chosen from 8 that r²SCAN relaxed, by their energies, gaps, built-in fields and odd coordinations. r²SCAN aged it by keeping whichever of 644 local disturbances lowered it, and relaxed its atoms and its period at a fixed area. The disorder of so small a cell leaves a built-in field of about 0.6 V/nm in the amorphous SiO₂, in r²SCAN. It is one model of many possible local structures.", "method": "Plane-wave PAW DFT in our DFT code, with waves that fade out about a cutoff of 510 eV and end at 561, the one k-point (¼, ¼, ¼) and 0.01 eV of Gaussian smearing. A model of springs sketched routes for this step, with its possible partners and the sides from which they meet. A learned potential followed those, and proposed 4 routes. The meta-GGA r²SCAN took a single point at each one's top, and relaxed the ends of the lowest 2, with all atoms free in a fixed lattice. It ran a climbing-image nudged elastic band of five inner images on 1 of them. That path dipped under an end, so it was run again from the dip. The screened hybrid HSE06 then relaxed that route's ends and band again. The values in the double range-separated hybrid HISS are single points on HSE06's structures. A charge's periodic images are removed by this study's own solution of Komsa and Pasquarello's model for layered dielectrics. A band edge is the bulk's in the same functional, lined up by the potential in its layer. Every functional's start, top and end were solved with a search for lower electronic states. This is one step at one site of one model, and another mechanism can be lower. The energies have no vibrations, tunnelling or temperature.", "known_errors": "Against 10 measured activation energies of H₂'s reaction with dangling bonds and of the H's loss, with zero-point terms, HSE06 was 0.35 eV off on average (16% of their size). That missed our marks, but beat predicting no change between like cases. The others' mean misses were: HISS 0.36 eV (17%), r²SCAN 0.39 eV (18%). At the Si and Ge of a channel, its barriers counted from H₂ in the gas were on average 0.33 eV too low (21%), and its energies to free an H atom 0.48 eV too high (18%). Some of the measured barriers count from H₂ dissolved in the oxide, which could move that first error by 0.1 eV (6%) either way. Those are all in Si, SiGe, SiC or SiO₂, and no other material's, passivant's or step's energy was checked. In 162 cases drawn at random, a wider search from another seed found a top over 0.1 eV lower in r²SCAN for 11, by up to 1.05 eV (65% of its barrier). In 124 cases, VASP's r²SCAN barrier on the same structures differed by 0.01 eV on average (0.9%).", "notes": ["In r²SCAN another route's start, with the reactants placed otherwise, lies 0.18 eV under this one's, so the barrier from there is that much higher.", "In r²SCAN another route's end, with the products placed otherwise, lies 0.41 eV under this one's, so the barrier from there is that much higher."], "conventions": "The reaction energy is the end's less the start's. Each is this route's own local minimum, with the reactants or the products side by side, and their lowest form can lie well under it. Atoms keep their numbers in the clean stack, but for added ones and the site's own H, which follow those, and z runs across the layers. Each near atom is given in one periodic image, so a bond may cross the cell's edge. An IAO charge is an atom's charge in our DFT code's intrinsic atomic orbitals. This thin cell's gap is wider than the bulk's, so it can hold a carrier on atoms that it would leave in a thick layer.", "bonds_in_HSE06": {"broken": ["In29–O115", "Si152–H246"], "formed": ["Ga6–O213", "In23–O204", "In29–Si152", "O90–H246"]}, "barrier_eV": {"HSE06": 1.35, "HISS": 1.57, "r²SCAN": 1.27}, "reverse_barrier_eV": {"HSE06": 1.01, "HISS": 1.04, "r²SCAN": 0.93}, "reaction_energy_eV": {"HSE06": 0.33, "HISS": 0.53, "r²SCAN": 0.34}, "agreement_of_the_functionals": {"spread_of_the_barrier": "0.30 eV, or 22% of HSE06's barrier", "all_give_the_reaction_energy_one_sign": true}, "paths": {"HSE06": {"distance_along_it_angstrom": [0.0, 0.98, 1.89, 2.63, 3.41, 3.99, 4.72], "uncorrected_energy_eV": [0.0, 0.21, 1.32, 0.61, 0.53, 0.48, 0.27], "lengths_angstrom": {"Ga6–O213": [2.86, 2.85, 2.79, 2.64, 2.29, 2.18, 2.12], "In23–O204": [2.79, 2.72, 2.67, 2.57, 2.46, 2.41, 2.4], "In29–O115": [2.33, 2.7, 3.0, 3.15, 3.07, 3.13, 3.15], "In29–Si152": [3.62, 3.4, 3.11, 2.86, 2.84, 2.79, 2.73], "Zn59–H246": [3.0, 3.03, 3.0, 3.02, 3.04, 3.19, 3.54], "O90–H246": [2.62, 2.29, 1.35, 0.97, 0.97, 0.96, 0.99], "Si152–H246": [1.51, 1.53, 1.78, 2.24, 2.32, 2.28, 2.38]}}, "r²SCAN": {"distance_along_it_angstrom": [0.0, 1.01, 1.95, 2.93, 3.59, 4.3, 4.75], "uncorrected_energy_eV": [0.0, 0.2, 1.24, 0.55, 0.51, 0.34, 0.27], "lengths_angstrom": {"Ga6–O213": [2.79, 2.84, 2.77, 2.44, 2.2, 2.15, 2.13], "In23–O204": [2.75, 2.66, 2.61, 2.47, 2.4, 2.39, 2.39], "In29–O115": [2.36, 2.83, 3.15, 3.23, 3.21, 3.23, 3.24], "In29–Si152": [3.56, 3.37, 3.07, 2.84, 2.82, 2.74, 2.73], "Zn59–H246": [2.99, 3.04, 3.01, 3.01, 3.04, 3.34, 3.53], "O90–H246": [2.62, 2.31, 1.36, 0.98, 0.97, 0.98, 1.0], "Si152–H246": [1.52, 1.53, 1.78, 2.31, 2.33, 2.33, 2.38]}}}, "hydrogen's_vibrations_in_r²SCAN": {"moving_atoms_with_all_others_held": ["H246"], "harmonic_modes_per_cm": {"start": [836, 909, 1950], "top": ["1245i", 1030, 1284], "end": [1026, 1084, 2920]}, "zero_point_energy_to_add_eV": {"barrier": {"H": -0.086, "D": -0.061}, "reverse_barrier": {"H": -0.168, "D": -0.119}, "reaction_energy": {"H": 0.083, "D": 0.059}}}, "rates": {"about": "Estimates as (kT/h) exp(−barrier/kT), with any zero-point term above, and with no entropy or tunnelling. They are for atoms that already lie as at that end, so the supply of a reactant isn't in them. A barrier under 0.15 eV has none, nor has a path with no top between its ends, or an end that is held or that lies over a dip. The isotope ratio is from the harmonic partition functions of the modes above. An error of 0.1 eV is a factor of 18 at 125 °C, and of 6 at 400 °C.", "forward at 125 °C": {"log10_per_second": {"HSE06": -3.1, "HISS": -5.9, "r²SCAN": -2.1}, "spread_in_decades": 3.8, "rate_over_that_with_D_for_every_moving_H": 2.2}, "forward at 400 °C": {"log10_per_second": {"HSE06": 3.7, "HISS": 2.0, "r²SCAN": 4.3}, "spread_in_decades": 2.3, "rate_over_that_with_D_for_every_moving_H": 1.7}, "reverse at 125 °C": {"log10_per_second": {"HSE06": 2.3, "HISS": 1.9, "r²SCAN": 3.3}, "spread_in_decades": 1.4, "rate_over_that_with_D_for_every_moving_H": 4.3}, "reverse at 400 °C": {"log10_per_second": {"HSE06": 6.8, "HISS": 6.6, "r²SCAN": 7.4}, "spread_in_decades": 0.8, "rate_over_that_with_D_for_every_moving_H": 2.4}}, "electrons_in_HSE06": {"gap of amorphous InGaZnO₄, eV": 2.62, "start": {"iao_charges": {"H246": -0.23, "Si152": 1.65, "Zn59": 1.5, "In29": 1.28, "O90": -0.94}}, "top": {"iao_charges": {"H246": 0.1, "Si152": 1.47, "Zn59": 1.5, "In29": 1.08, "O90": -0.88}, "localised orbitals over the valence edge of amorphous InGaZnO₄": [{"eV": 0.41, "spin": "both", "filling": 1.0, "largest_shares": {"H246": 0.23, "O90": 0.2, "Si152": 0.13, "In29": 0.07}}, {"eV": 4.44, "spin": "both", "filling": 0.0, "largest_shares": {"In29": 0.12, "In39": 0.05, "H246": 0.04, "O218": 0.04}}]}, "end": {"iao_charges": {"H246": 0.37, "Si152": 1.42, "Zn59": 1.5, "In29": 0.83, "O90": -0.83}, "localised orbitals over the valence edge of amorphous InGaZnO₄": [{"eV": 0.13, "spin": "both", "filling": 1.0, "largest_shares": {"Si152": 0.22, "In29": 0.19, "O118": 0.08, "O213": 0.07}}]}}, "ends_in_HSE06": {"start": [{"atom": "H246", "bonds_angstrom": {"Si152": 1.509}}, {"atom": "Si152", "bonds_angstrom": {"H246": 1.509, "O99": 1.62, "O217": 1.623, "O118": 1.643}, "bond_angles_degrees": [104.5, 105.1, 107.1, 108.8, 111.2, 119.2]}, {"atom": "Zn59", "bonds_angstrom": {"O119": 1.934, "O95": 1.953, "O117": 2.001, "O181": 2.142}, "bond_angles_degrees": [81.8, 95.2, 108.8, 113.7, 114.3, 130.0]}, {"atom": "In29", "bonds_angstrom": {"O213": 2.001, "O218": 2.055, "O119": 2.192, "O122": 2.231, "O115": 2.331}}, {"atom": "O90", "bonds_angstrom": {"Si155": 1.605, "In39": 2.158}, "bond_angles_degrees": [97.2]}], "end": [{"atom": "H246", "bonds_angstrom": {"O90": 0.994}}, {"atom": "Si152", "bonds_angstrom": {"O99": 1.614, "O118": 1.648, "O217": 1.712, "In29": 2.734}, "bond_angles_degrees": [92.5, 102.2, 112.5, 112.9, 113.2, 123.8]}, {"atom": "Zn59", "bonds_angstrom": {"O119": 1.908, "O95": 1.937, "O117": 2.0, "O181": 2.068}, "bond_angles_degrees": [84.3, 99.2, 109.0, 111.6, 112.0, 133.8]}, {"atom": "In29", "bonds_angstrom": {"O218": 2.111, "O119": 2.288, "O122": 2.303, "O213": 2.328, "Si152": 2.734}}, {"atom": "O90", "bonds_angstrom": {"H246": 0.994, "Si155": 1.656, "In39": 2.472}, "bond_angles_degrees": [93.0, 109.7, 110.7]}]}, "near_atoms_in_HSE06_angstrom": {"start": {"H246": [-1.12, -0.25, -0.04], "O90": [1.28, 0.8, -0.08], "Si152": [-1.04, -0.35, -1.54], "O217": [-0.4, 1.02, -2.13], "In29": [-1.43, -1.78, 1.77], "O118": [-0.28, -1.78, -1.83], "Si155": [2.61, 0.31, -0.82], "Zn59": [-0.67, 1.53, 2.34], "O119": [-0.38, -0.28, 2.97], "O99": [-2.59, -0.41, -2.02], "O213": [-1.08, -3.08, 0.28], "O132": [2.49, -0.04, -2.39], "O95": [-2.46, 1.85, 1.61], "In39": [1.89, 2.85, 0.25], "O87": [3.4, -0.99, -0.14], "O117": [1.01, 2.59, 2.14], "O133": [2.57, -0.04, 2.67], "O228": [3.5, 1.68, -0.59], "Si160": [-0.49, 2.38, -3.02], "O218": [-3.03, -0.87, 2.68], "Ga3": [2.21, 1.65, 3.26], "O181": [-0.92, 2.81, 4.04], "O115": [-2.64, -3.61, 2.57], "Zn57": [0.26, 4.16, 3.26], "Zn55": [-2.79, 3.07, 3.62], "Ga6": [-2.57, -5.21, 1.46], "O204": [-3.46, 4.59, 2.63], "In23": [5.09, 4.71, 1.31]}, "top, those over 0.1 Å from the start": {"H246": [0.0, 0.0, 0.0], "O90": [1.19, 0.64, 0.0], "Si152": [-1.0, -0.39, -1.42], "In29": [-1.24, -1.44, 1.5], "O118": [-0.36, -1.85, -1.84], "Zn59": [-0.7, 1.66, 2.4], "O119": [-0.32, -0.13, 2.99], "O99": [-2.6, -0.35, -1.71], "O228": [3.35, 1.65, -0.56], "O218": [-2.94, -0.88, 2.58], "O115": [-2.78, -3.72, 2.68], "Zn57": [0.25, 4.26, 3.29]}, "end, those over 0.1 Å from the start": {"H246": [0.55, 0.79, -0.8], "Si152": [-1.28, -0.65, -1.27], "O217": [-0.5, 0.75, -1.86], "In29": [-1.32, -1.36, 1.37], "O118": [-0.52, -2.05, -1.71], "Zn59": [-0.66, 1.69, 2.41], "O119": [-0.29, -0.1, 2.97], "O99": [-2.76, -0.52, -1.9], "O213": [-1.4, -3.46, 0.35], "In39": [2.1, 2.98, 0.44], "O133": [2.6, 0.07, 2.63], "O228": [3.48, 1.66, -0.46], "Si160": [-0.53, 2.1, -2.88], "O218": [-2.93, -0.86, 2.64], "Ga3": [2.26, 1.73, 3.31], "O181": [-0.91, 2.96, 4.02], "O115": [-2.83, -3.75, 2.78], "Zn57": [0.27, 4.32, 3.3], "Zn55": [-2.81, 3.18, 3.58], "Ga6": [-2.45, -5.0, 1.36], "O204": [-3.52, 4.64, 2.52], "In23": [5.35, 4.75, 1.44]}}, "run_times": ["r²SCAN relaxation in our DFT code (245 atoms): 102 s on 16 vCPUs (AMD EPYC).", "r²SCAN single point with a search for lower states in our DFT code, 4 runs (245 atoms): 126 to 208 s each on 16 vCPUs (AMD EPYC).", "sketches of the reaction's routes from a model of springs: 6 s on 2 vCPUs (AMD EPYC).", "searches for saddles and their ends with a learned potential, and not DFT (245 atoms): 105 s on one shared H100.", "r²SCAN single point in our DFT code, 4 runs (245 atoms): 53 to 74 s each on 16 vCPUs (AMD EPYC).", "r²SCAN relaxation of a reaction's end in our DFT code, 6 runs (245 atoms): 93 to 316 s each on 16 vCPUs (AMD EPYC, Intel Xeon).", "r²SCAN elastic band in our DFT code, 2 runs (245 atoms): 1,027 to 1,117 s each on 16 vCPUs (AMD EPYC).", "HSE06 relaxation in our DFT code (245 atoms): 22 s on one H200.", "HSE06 single point with a search for lower states in our DFT code, 4 runs (245 atoms): 36 to 41 s each on one H200.", "HSE06 relaxation of a reaction's end in our DFT code (245 atoms): 16 s on one H200.", "HSE06 relaxation of a reaction's end in our DFT code (245 atoms): 24 s on one H100.", "HSE06 elastic band in our DFT code (245 atoms): 109 s on one H100.", "HISS single point with a search for lower states in our DFT code, 3 runs (245 atoms): 56 to 62 s each on one H200.", "HISS single point with a search for lower states in our DFT code (245 atoms): 57 s on one H100.", "r²SCAN displacements of hydrogen in our DFT code, 3 runs (245 atoms): 196 to 230 s each on 16 vCPUs (AMD EPYC)."]}